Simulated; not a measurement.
{"formula": "Ti2MoNi", "space_group": "P4/mmm", "property": "plasma frequency and Fermi velocity", "method": {"name": "r²SCAN", "program": "The DFT code and BoltzTraP2 26.3.1", "known_error": "In our tests on 28 metals, its plasma frequencies missed the measured ones by 13% in the median and were mostly too high, most of all in the magnets Fe and FeSn, at 1.7 and 2.6 times the measured."}, "notes": ["BoltzTraP2 interpolated the bands from 312 irreducible k-points. The sums over the Fermi surface are at 300 K, without spin–orbit coupling. The plasma frequency is Drude's, unscreened. All electrons are taken to have one mean free path λ, which isn't calculated. Correlations that make electrons heavier are left out."], "structure": {"cell": {"a": 3.111, "c": 6.025}, "sites": [["Ti", "2g", 0, 0, 0.2521], ["Mo", "1c", 0.5, 0.5, 0], ["Ni", "1d", 0.5, 0.5, 0.5]], "relaxed_in": "r²SCAN", "starting_structure": "a calculated one from the Open Quantum Materials Database"}, "values": {"plasma_frequency_eV": 4.54, "rms_fermi_velocity_1e5_m_per_s": 3.69, "resistivity_times_mean_free_path_1e-16_ohm_m2": 9.49, "lowest_plasma_frequency_eV": 3.8, "highest_plasma_frequency_eV": 4.87, "resistivity_times_mean_free_path_along_best_axis_1e-16_ohm_m2": 7.95, "resistivity_times_mean_free_path_along_worst_axis_1e-16_ohm_m2": 15.5}, "ground_state": {"method": "r²SCAN", "program": "dft", "energy_above_hull_meV_per_atom": 21, "magnetic_order": "none"}, "notes_on_the_results": {"notes": ["The plasma frequency is 4.87 eV in the ab plane and 3.80 along c, with a root mean square of 4.54. On their own k-mesh, these sums have 0.85 states per eV and atom at the Fermi level.", "The resistivity times λ is 7.95 × 10⁻¹⁶ Ω m² in the ab plane and 15.5 along c, with a harmonic mean of 9.49.", "The remaining notes are on the crystal's structure and ground state.", "The crystal lies 21 meV per atom above another structure of this formula, one from the Materials Project in space group Fm-3m."]}, "run_times": {"this_property": ["r²SCAN single point with band energies, 3 runs (4 atoms, 810 k-points): from 13 s (bands at 126 k-points) to 16 s (bands at 312 k-points) on 4 vCPUs (Intel Xeon), summing to 42 s.", "BoltzTraP2, band interpolation and Boltzmann transport, 2 runs (4 atoms, 5 bands): 4 s (126 irreducible k-points) and 5 s (312 irreducible k-points) on 4 vCPUs (AMD EPYC).", "Together these used 3.4 vCPU-minutes."]}}